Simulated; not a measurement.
{"formula": "BaMg2Bi2", "space_group": "P-3m1", "property": "band gap under pressure", "method": {"name": "r²SCAN+rVV10, from cells of slightly less and more volume with the shape and atoms relaxed, at 0 K", "program": "dft", "known_error": "In our tests of r²SCAN on nine mostly stiff crystals without moments, the gap's dE/d ln V was on average 1.0 eV from the measured one and its dE/dP 7 meV per GPa, though a soft crystal's error per GPa can be many times that."}, "notes": ["The remaining notes are on the crystal's structure and ground state.", "The ground state's two gaps alone don't show whether spin–orbit coupling has inverted the bands.", "Without spin–orbit coupling, the gap in r²SCAN+rVV10 of a compound of Pb, Bi or Po can be far wider than the real one, as it is in PbTe and Bi₂Te₃.", "With spin–orbit coupling a gap in r²SCAN+rVV10 is usually too narrow, unless the bands are inverted, so it needn't be nearer the real one than the gap without."], "caution": "Some of these results are doubtful; see the notes after them.", "structure": {"cell": {"a": 4.864, "c": 8.247}, "sites": [["Ba", "1a", 0, 0, 0], ["Mg", "2d", "1/3", "2/3", 0.3779], ["Bi", "2d", "1/3", "2/3", 0.7355]], "relaxed_in": "r²SCAN+rVV10", "starting_structure": "a measured one from the Crystallography Open Database"}, "values": {"gap_slope_with_pressure_meV_per_GPa": null, "gap_slope_with_log_volume_eV": null, "least_direct_gap_slope_with_log_volume_eV": -3.87, "hydrostatic_bulk_modulus_GPa": 36.8}, "ground_state": {"method": "r²SCAN+rVV10", "program": "dft", "energy_above_hull_meV_per_atom": 0, "band_gap_eV": 1.05, "band_gap_with_spin_orbit_eV": 0.46, "magnetic_order": "none"}, "notes_on_the_results": {"notes": ["With 2% less and more volume (steps of 0.02 in ln V), and the shape and atoms relaxed, the pressure changes by +0.77 and −0.70 GPa, which is a bulk modulus of 36.8 GPa. Each 1% of volume changes a by 0.33% and c by 0.34%.", "The r²SCAN+rVV10 gap changes by −11 meV when squeezed and by −27 meV when stretched. Those make no single slope, as the bottom of the conduction bands moves to another k-point when stretched. The squeezed side alone gives a dE/d ln V of 0.53 eV and the stretched side −1.35, and neither counts as a result.", "The least direct gap changes by +78 meV when squeezed and by −77 meV when stretched, so its dE/d ln V is −3.87 eV and its dE/dP is 105.1 meV per GPa.", "Spin–orbit coupling more than halves the gap in r²SCAN+rVV10, so these values, which leave it out, may be far off."]}, "run_times": {"this_property": ["r²SCAN+rVV10 relaxation in a fixed cell, 5 runs (5 atoms, 288 k-points): from 5 s (1 step) to 15 s (3 steps) on 16 vCPUs, summing to 51 s.", "r²SCAN+rVV10 single point with band energies, 3 runs (5 atoms, 75 k-points, bands at 24 k-points): 9 to 10 s each on 4 vCPUs (AMD EPYC), summing to 28 s.", "Together these used 15 vCPU-minutes."]}}